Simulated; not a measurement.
{"formula": "Tl2Ca4O6(CO3)", "space_group": "Imm2", "property": "orbital make-up of the electronic states", "method": {"name": "r²SCAN, with Löwdin's projections of the states", "program": "our DFT code", "known_error": "In our tests on 61 crystals, our DFT code and VASP agreed within 0.05 eV on a centre and 1 point on a share nine times in ten, but another choice of orbitals often changes a share by 10 to 60% of itself, and typically moves a centre by 0.1 eV, or by 0.3 for an early metal's d and 0.7 for a metal's p."}, "notes": ["Our DFT code projects the states on free atoms' orbitals, made orthogonal by Löwdin's method, and our own script averages over energy, so counts and shares are approximate.", "A shell's centre is the mean energy of the middle 80% of its filled states, over all its element's atoms, and its marks are the means around their 10% and 90% points. Its count includes its share of the bonds, so a formally empty shell has one too.", "What a shell has below the lowest energy that is counted, as in the 2s bands of N, O and F, is left out, so its count can be short.", "Energies are from the valence-band top, and states are counted down to −12 eV, or −17 for Tl 6s. A shell may have gaps between its marks, so its centre is a mean and needn't be a level. Weight in a distant band can pull a mark far out, and the centre too.", "The shares of the highest filled and the lowest empty state are means over any states that are degenerate with them. Those within 0.3 eV can differ, since a flatter band nearby can outweigh that state.", "The rest of the states lies in shells that aren't named, such as most elements' outer s, or in no orbital, as between the atoms. Most metals' empty p shells aren't projected on, so their neighbours' counts and shares take in part of that weight.", "The empty d shell of Ca is projected on for the shares, and not for the counts.", "The d shell of Ca is wide enough to take in part of the neighbours' states, so its weight in the filled states can be too high.", "These states are calculated without spin–orbit coupling, which would split Tl 6p.", "The remaining notes are on the crystal's structure and ground state.", "The gap in r²SCAN is typically 20 to 30% too narrow, by our tests."], "values": {"filled_shells": {"Tl 6s": {"electrons_per_atom": 0.8, "centre_eV": -5.28, "lower_mark_eV": -6.2, "upper_mark_eV": -3.5}, "Tl 6p": {"electrons_per_atom": 0.8, "centre_eV": -3.0, "lower_mark_eV": -5.5, "upper_mark_eV": -1.7}, "C 2p": {"electrons_per_atom": 1.3, "centre_eV": -6.88, "lower_mark_eV": -7.1, "upper_mark_eV": -6.2}, "O 2p": {"electrons_per_atom": 5.1, "centre_eV": -2.4, "lower_mark_eV": -6.4, "upper_mark_eV": -0.9}}, "shares_within_0.3_eV_of_the_valence_band_top_percent": {"O 2p": 89, "Ca 3d": 1, "Tl 6p": 1, "the rest": 9}, "shares_within_0.3_eV_of_the_conduction_band_bottom_percent": {"O 2p": 44, "Tl 6s": 25, "Tl 6p": 1, "Ca 3d": 1, "the rest": 29}, "shares_of_the_highest_filled_state_percent": {"O 2p": 90, "the rest": 9}, "shares_of_the_lowest_empty_state_percent": {"O 2p": 41, "Tl 6s": 24, "Ca 3d": 1, "the rest": 33}}, "structure": {"cell": {"a": 4.833, "b": 18.202, "c": 4.775}, "sites": [["Tl", "4d", 0, 0.2537, 0], ["Ca", "4d", 0, 0.1087, 0.487], ["Ca", "4d", 0, 0.3919, 0.5034], ["C", "2a", 0, 0, 1.0093], ["O", "2a", 0, 0, 0.7402], ["O", "4c", 0.2285, 0, 0.1462], ["O", "4d", 0, 0.1378, 0.9948], ["O", "4d", 0, 0.2502, 0.4997], ["O", "4d", 0, 0.3712, 0.0025]], "relaxed_in": "r²SCAN", "starting_structure": "a calculated one from the Materials Project"}, "ground_state": {"method": "r²SCAN", "program": "our DFT code", "energy_above_hull_meV_per_atom": 6, "magnetic_order": "none"}, "run_times": {"this_property": ["Our DFT code, r²SCAN single point with density of states, 2 runs (16 atoms, 6×6×6 k-mesh, 12×12×12 k-mesh for the density of states): 1.8 to 1.9 min each on 16 vCPUs (Intel Xeon).", "Of these, the runs added for the analysis of the shells (methods run: r²SCAN) used 28 vCPU-minutes.", "Of these, the runs added for the analysis of the band edges (methods run: r²SCAN) used 30 vCPU-minutes.", "A calculation may also rest on runs that weren't added for it."]}}